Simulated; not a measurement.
{"formula": "GaSbO3", "space_group": "R-3", "property": "orbital make-up of the electronic states", "method": {"name": "r²SCAN+rVV10, with Löwdin's projections of the states", "program": "our DFT code", "known_error": "In our tests on 61 crystals, our DFT code and VASP agreed within 0.05 eV on a centre and 1 point on a share nine times in ten, but another choice of orbitals often changes a share by 10 to 60% of itself, and typically moves a centre by 0.1 eV, or by 0.3 for an early metal's d and 0.7 for a metal's p."}, "notes": ["Our DFT code projects the states on free atoms' orbitals, made orthogonal by Löwdin's method, and our own script averages over energy, so counts and shares are approximate.", "A shell's centre is the mean energy of the middle 80% of its filled states, over all its element's atoms, and its marks are the means around their 10% and 90% points. Its count includes its share of the bonds, so a formally empty shell has one too.", "What a shell has below the lowest energy that is counted, as in the 2s bands of N, O and F, is left out, so its count can be short.", "Energies are from the valence-band top, and states are counted down to −12 eV, or −17 for Ga 4s and Sb 5s. A shell may have gaps between its marks, so its centre is a mean and needn't be a level. Weight in a distant band can pull a mark far out, and the centre too.", "The shares of the highest filled and the lowest empty state are means over any states that are degenerate with them. Those within 0.3 eV can differ, since a flatter band nearby can outweigh that state.", "The rest of the states lies in shells that aren't named, such as most elements' outer s, or in no orbital, as between the atoms.", "These states are calculated without spin–orbit coupling, which would split Sb 5p.", "The remaining notes are on the crystal's structure and ground state.", "The gap in r²SCAN+rVV10 is typically 20 to 30% too narrow, by our tests."], "values": {"filled_shells": {"Ga 4s": {"electrons_per_atom": 0.5, "centre_eV": -6.26, "lower_mark_eV": -8.3, "upper_mark_eV": -3.7}, "Ga 4p": {"electrons_per_atom": 0.7, "centre_eV": -4.16, "lower_mark_eV": -6.5, "upper_mark_eV": -1.9}, "Sb 5s": {"electrons_per_atom": 1.5, "centre_eV": -6.29, "lower_mark_eV": -9.0, "upper_mark_eV": -0.7}, "Sb 5p": {"electrons_per_atom": 1.6, "centre_eV": -3.29, "lower_mark_eV": -5.8, "upper_mark_eV": -0.8}, "O 2p": {"electrons_per_atom": 5.0, "centre_eV": -3.01, "lower_mark_eV": -6.5, "upper_mark_eV": -1.1}}, "shares_within_0.3_eV_of_the_valence_band_top_percent": {"O 2p": 56, "Sb 5s": 21, "Sb 5p": 20, "Ga 4p": 1, "the rest": 2}, "shares_within_0.3_eV_of_the_conduction_band_bottom_percent": {"Sb 5p": 63, "O 2p": 15, "Ga 4s": 3, "Ga 4p": 2, "the rest": 16}, "shares_of_the_highest_filled_state_percent": {"O 2p": 50, "Sb 5s": 26, "Sb 5p": 20, "Ga 4p": 1, "the rest": 2}, "shares_of_the_lowest_empty_state_percent": {"Sb 5p": 63, "O 2p": 16, "Ga 4p": 3, "Ga 4s": 2, "the rest": 17}}, "structure": {"cell": {"a": 5.007, "c": 20.246}, "sites": [["Ga", "6c", 0, 0, 0.1667], ["Sb", "6c", 0, 0, 0.3995], ["O", "18f", 0.0004, 0.3464, 0.5537]], "relaxed_in": "r²SCAN+rVV10", "starting_structure": "a calculated one from the Open Quantum Materials Database"}, "ground_state": {"method": "r²SCAN+rVV10", "program": "our DFT code", "energy_above_hull_meV_per_atom": 23, "magnetic_order": "none"}, "run_times": {"this_property": ["Our DFT code, r²SCAN+rVV10 single point with density of states (10 atoms, 6×6×6 k-mesh, 13×13×13 k-mesh for the density of states): 17 s on 16 vCPUs (AMD EPYC)."]}}